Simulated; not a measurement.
{"formula": "Mo2O3", "space_group": "R-3c", "property": "dielectric response", "method": {"name": "r²SCAN+U (U = 2.7 eV on Mo) finite displacements for the vibrations and the Born charges, by forces and Berry phases, and HSE06 perturbation theory for the electronic permittivity, at 0 K, in its magnetic order", "program": "dft", "known_error": "In our tests of this method on magnetic insulators in which HSE06 gave a value, most of them with a U, the electronic permittivity was typically 5% from the measured one (12 crystals, whose mean errors reached 10%), and the static one typically 7% (15, many measured at room temperature, whose mean errors reached 21%), but no tested crystal had a moment on a 4d or 5d metal."}, "notes": ["The indices and the reflectance, at normal incidence, hold well below the gap and above the vibrations, and the polarisability is by Clausius and Mossotti's relation. A single permittivity is a mean over directions, and the single index and the reflectance follow from the mean electronic permittivity. The principal indices are listed lowest first, and the birefringence is their spread.", "Tensors have x along a and y in the plane of a and b, and a Born tensor is that of the atom at its site's listed position, with a row for each direction of the field.", "The listed frequencies are harmonic, at Γ and transverse, with each degenerate set given once. Stability away from Γ wasn't calculated.", "The remaining notes are on the crystal's structure and ground state.", "The gap in r²SCAN+U may be too narrow, but a U on Mo or W can also open a gap in a crystal that is really a metal.", "r²SCAN+U can choose the wrong magnetic order, or give one to a crystal that really has none."], "caution": "Some of these results are doubtful; see the notes after them.", "structure": {"cell": {"a": 5.293, "c": 14.885}, "sites": [["Mo", "12c", 0, 0, 0.1546], ["O", "18e", 0.3099, 0, 0.25]], "relaxed_in": "r²SCAN+U (U = 2.7 eV on Mo)", "starting_structure": "a calculated one from the Open Quantum Materials Database"}, "values": {"static_permittivity": 11.5, "electronic_permittivity": 6.89, "ionic_permittivity": 4.59, "refractive_index": 2.62, "principal_refractive_indices": [2.62, 2.62, 2.633], "birefringence": 0.014, "reflectance_below_the_gap": 0.201, "electronic_polarisability_Å3_per_formula_unit": 9.52, "static_permittivity_tensor": [[11.0, 0, 0], [0, 11.0, 0], [0, 0, 12.4]], "electronic_permittivity_tensor": [[6.86, 0, 0], [0, 6.86, 0], [0, 0, 6.93]], "born_charges_e": [{"site": "Mo", "mean": 3.37, "tensor": [[3.31, 0.2, 0], [-0.2, 3.31, 0], [0, 0, 3.5]]}, {"site": "O", "mean": -2.25, "tensor": [[-2.55, 0, 0], [0, -1.87, 0.99], [0, 1.12, -2.33]]}], "infrared_active_frequencies_cm-1": [215, 364, 364, 478, 505, 587], "permittivity_that_each_adds": [0.0, 0.06, 0.42, 2.21, 1.4, 0.49], "other_optical_frequencies_cm-1": [180, 191, 193, 251, 299, 336, 383, 449, 475, 540, 568, 650], "highest_polar_longitudinal_frequency_cm-1": 655}, "ground_state": {"method": "r²SCAN+U", "program": "dft", "energy_above_hull_meV_per_atom": 0, "magnetic_order": "antiferromagnetic"}, "notes_on_the_results": {"notes": ["Perturbation theory here doesn't take r²SCAN with spin, so the electronic permittivity is HSE06's, on the same structure. The field's k-mesh was a little too coarse. So HSE06's response is corrected by half of the change that PBEsol+U shows from that mesh to a converged one, since HSE06's electronic permittivity changed by about that share in our tests. Uncorrected, the mean electronic permittivity is 6.80.", "Of the 4.59 that the ions add to the mean permittivity, 2.21 comes from the vibration at 478 cm⁻¹ (kinetic energy 85% O and 15% Mo), 1.40 from that at 505 cm⁻¹ (90% O and 10% Mo) and 0.49 from that at 587 cm⁻¹ (96% O). The lowest vibration that adds 0.1 or more is at 364 cm⁻¹ (90% O), and adds 0.42. The polar vibrations' mean frequency, weighted by what each adds and taken over inverse squares, is 478 cm⁻¹.", "The lowest optical vibration's kinetic energy is 88% Mo and 12% O, and the highest one's 100% O.", "The structure's symmetry forbids piezoelectricity.", "For comparison, the crystal was relaxed again and calculated wholly in PBEsol, with a U of 4.38 eV on Mo. Its volume there is 0.9% smaller. That gives a mean electronic permittivity of 6.08 and a static one of 10.4, with the lowest vibration at 185 cm⁻¹. That relaxation, and any run in PBEsol with phonons or Berry phases, count in this record's times, but not in its values.", "The remaining notes are on the crystal's structure and ground state.", "The crystal's relaxation moved far from the starting structure.", "The lowest calculated mixture of competing phases rests on the fitted energy of Mo, with which that metal's compounds are usually off by 0.1 eV for each of its atoms, and seldom by over 0.3. Alloys and other metal-rich compounds of Mo are left out in r²SCAN+U, and one of them might lower the mixture.", "A U works against bonds between atoms of Mo or W, and favours moments in their place: in our tests with r²SCAN, it removed the pairs of MoO₂'s measured structure, and took the real La₂Mo₂O₇ from 9 to 67 meV per atom above the hull. Here such atoms have moments and lie near enough to bond, so those moments, the structure and any gap may be false, and the crystal may seem more stable than it is."]}, "run_times": {"this_property": ["r²SCAN+U finite-difference Γ-point phonons with their ground state (10 atoms, 108 k-points, spin-polarised): 1.8 min on 16 vCPUs (AMD EPYC).", "r²SCAN+U single point with Berry-phase polarisation, 6 runs (10 atoms, 5×5×5 k-mesh, spin-polarised): 36 to 80 s each on 4 vCPUs (AMD EPYC), summing to 7.0 min.", "HSE06 single point (10 atoms, 25 k-points, spin-polarised): 15 s on 16 vCPUs (AMD EPYC).", "HSE06 DFPT permittivity and Born charges with their ground state (10 atoms, 25 k-points, spin-polarised): 3.6 min on 16 vCPUs (AMD EPYC).", "PBEsol+U single point, 3 runs (10 atoms, spin-polarised): from 4 s (108 k-points) to 17 s (7×7×7 k-mesh) on 4 vCPUs, summing to 30 s.", "PBEsol+U single point with band energies, 5 runs (10 atoms, 7×7×7 k-mesh, spin-polarised): from 16 s (bands at 28 k-points) to 29 s (bands at 67 k-points) on 4 vCPUs, summing to 1.9 min.", "PBEsol+U DFPT permittivity and Born charges with their ground state (10 atoms, 25 k-points, spin-polarised): 37 s on 4 vCPUs (AMD EPYC).", "PBEsol+U DFPT permittivity and Born charges with their ground state (10 atoms, 108 k-points, 144-point k-mesh for the field's response in a reduced basis, 384-point k-mesh for the sum of the electric susceptibility, spin-polarised): 60 s on 16 vCPUs (AMD EPYC).", "PBEsol+U relaxation (10 atoms, 108 k-points, spin-polarised, 7 steps): 11 s on 16 vCPUs (AMD EPYC).", "PBEsol+U DFPT Γ-point phonons, permittivity and Born charges with their ground state (10 atoms, 108 k-points, 144-point k-mesh for the field's response in a reduced basis, 384-point k-mesh for the sum of the electric susceptibility, spin-polarised): 1.9 min on 16 vCPUs (AMD EPYC).", "Together these used 3.0 vCPU-hours."]}}